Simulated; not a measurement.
{"formula": "Pd2HfSn", "space_group": "Fm-3m", "property": "orbital make-up of the electronic states", "method": {"name": "r²SCAN, with Löwdin's projections of the states", "program": "our DFT code", "known_error": "In our tests on 61 crystals, our DFT code and VASP agreed within 0.05 eV on a centre and 1 point on a share nine times in ten, but another choice of orbitals often changes a share by 10 to 60% of itself, and typically moves a centre by 0.1 eV, or by 0.3 for an early metal's d and 0.7 for a metal's p."}, "notes": ["Our DFT code projects the states on free atoms' orbitals, made orthogonal by Löwdin's method, and our own script averages over energy, so counts and shares are approximate.", "A shell's centre is the mean energy of the middle 80% of its filled states, over all its element's atoms, and its marks are the means around their 10% and 90% points. Its count includes its share of the bonds, so a formally empty shell has one too.", "Energies are from the Fermi level, and states are counted down to −12 eV, or −17 for Hf 5d, Sn 5s and Sn 5p. A shell may have gaps between its marks, so its centre is a mean and needn't be a level. Weight in a distant band can pull a mark far out, and the centre too.", "Densities of states are of both spins, and are converged to about 5%, except beside narrow peaks and in dips. Those at the Fermi level are averaged over about 0.1 eV, so beside a steep edge they take in its tail.", "The rest of the states lies in shells that aren't named, such as most elements' outer s, or in no orbital, as between the atoms. Most metals' empty p shells aren't projected on, so their neighbours' counts and shares take in part of that weight.", "These states are calculated without spin–orbit coupling, which would split Hf 5d and Sn 5p."], "values": {"filled_shells": {"Pd 4d": {"electrons_per_atom": 9.3, "centre_eV": -3.8, "lower_mark_eV": -5.2, "upper_mark_eV": -2.0}, "Hf 5d": {"electrons_per_atom": 2.9, "centre_eV": -3.06, "lower_mark_eV": -6.4, "upper_mark_eV": -0.4}, "Sn 5s": {"electrons_per_atom": 1.3, "centre_eV": -8.55, "lower_mark_eV": -9.8, "upper_mark_eV": -3.0}, "Sn 5p": {"electrons_per_atom": 3.0, "centre_eV": -3.77, "lower_mark_eV": -6.2, "upper_mark_eV": -0.8}}, "states_at_the_fermi_level_per_eV_per_atom": 0.38, "mean_states_per_eV_per_atom_in_ranges_from_the_fermi_level": {"−1.5 to 0 eV": 0.59, "−0.3 to 0 eV": 0.47, "0 to 0.3 eV": 0.3, "0 to 1.5 eV": 0.35}, "shares_at_the_fermi_level_percent": {"Hf 5d": 47, "Pd 4d": 27, "Sn 5p": 15, "Sn 5s": 2, "the rest": 9}, "states_at_the_fermi_level_per_eV_per_atom_of_its_element": {"Pd 4d": 0.2, "Hf 5d": 0.71, "Sn 5s": 0.023, "Sn 5p": 0.23}}, "structure": {"cell": {"a": 6.56}, "sites": [["Pd", "8c", 0.25, 0.25, 0.25], ["Hf", "4a", 0, 0, 0], ["Sn", "4b", 0.5, 0.5, 0.5]], "relaxed_in": "r²SCAN", "starting_structure": "a calculated one from the Materials Cloud three-dimensional crystals database, as copied in the data set Massive Atomic Diversity"}, "ground_state": {"method": "r²SCAN", "program": "our DFT code", "energy_above_hull_meV_per_atom": 59, "magnetic_order": "none"}, "notes_on_the_results": {"notes": ["Within 1.5 eV of the Fermi level the density of states, per eV and atom and averaged over about 0.1 eV, is highest (1.12) at −1.45 eV. It stays above half of that from −1.63 to −1.02 eV. Within 1.5 eV of the Fermi level it is lowest (0.24) at +0.50 eV."]}, "run_times": {"this_property": ["Our DFT code, r²SCAN single point with density of states (4 atoms, 9×9×9 k-mesh, 17×17×17 k-mesh for the density of states): 15 s on 4 vCPUs (AMD EPYC)."]}}